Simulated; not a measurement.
{"formula": "Bi4S3", "space_group": "R-3m", "property": "phonon spectrum", "method": {"name": "harmonic phonons by finite displacements in r²SCAN+rVV10", "program": "The DFT code for the forces and phonopy 4.13 for the interpolation, with our own scripts for the force constants and sums", "known_error": "In our tests on crystals that r²SCAN makes metals without moments, the entropy at 298 K was typically 2% from the measured one and at worst 13% too low (13 crystals), the highest optical frequency at Γ, without any longitudinal shift, typically 4% and at worst 14% (14), and the zone's boundary wasn't tested."}, "notes": ["The force constants are from frozen waves at 8 distinct wavevectors, on a superlattice that is at least 16 Å across. The softest waves were calculated again with more k-points.", "The electrons are smeared by 0.15 eV, which weakens any anomaly that comes from the Fermi surface.", "The sums over the modes are given whether or not the crystal survives to each temperature, and leave out anharmonicity, thermal expansion and the electrons' part.", "The k-points can move a metal's low modes far: in our tests a denser mesh raised one by half in one metal, and made a large imaginary one real in another.", "An instability that the Fermi surface causes between the calculated wavevectors could be missed, as could a weak one to a uniform strain.", "The Debye temperature is that of a Debye spectrum with the same mean frequency, and can lie far from the usual one, which rests on the sound waves.", "The dispersion's lines are in the reciprocal axes of the conventional cell, and run from Γ up to the wave that doubles the primitive cell. A point with * is interpolated, which is least sure for the lowest branches, and can make a real mode imaginary.", "Wavevectors q are in the reciprocal axes of the conventional cell.", "The vibrations are calculated without spin–orbit coupling, which can shift them with such heavy atoms."], "caution": "Some of these results are doubtful; see the notes after them.", "structure": {"cell": {"a": 4.163, "c": 39.859}, "sites": [["Bi", "6c", 0, 0, 0.1442], ["Bi", "6c", 0, 0, 0.2892], ["S", "3a", 0, 0, 0], ["S", "6c", 0, 0, 0.412]], "relaxed_in": "r²SCAN+rVV10", "starting_structure": "a calculated one from the Open Quantum Materials Database"}, "values": {"has_imaginary_modes": false, "highest_frequency_cm-1": 247, "optical_frequencies_at_gamma_cm-1": [22, 22, 32, 41, 41, 76, 103, 103, 105, 105, 131, 191, 191, 205, 217, 217, 240, 242], "frequencies_at_zone_boundary_cm-1": {"q = (0, 0, 3/2)": [16, 16, 18, 18, 22, 23, 41, 41, 76, 103, 103, 110, 110, 128, 191, 191, 217, 217, 217, 238, 245], "q = (1/2, 0, 1/2)": [34, 37, 48, 48, 52, 55, 56, 64, 103, 106, 113, 114, 123, 130, 166, 182, 184, 198, 201, 218, 239], "q = (0, 1/2, 1)": [35, 38, 47, 48, 52, 55, 56, 65, 105, 107, 113, 115, 123, 130, 166, 182, 182, 199, 201, 218, 239]}, "dispersion_cm-1": {"(ζ, 0, 0)": {"ζ = 0": [0, 0, 0, 22, 22, 32, 41, 41, 76, 103, 103, 105, 105, 131, 191, 191, 205, 217, 217, 240, 242], "ζ = 3/8*": [29, 33, 46, 47, 50, 52, 58, 80, 98, 112, 114, 120, 121, 129, 140, 168, 198, 202, 203, 230, 241], "ζ = 3/4": [22, 28, 36, 38, 46, 48, 55, 73, 80, 109, 111, 114, 115, 128, 166, 180, 205, 206, 211, 232, 241], "ζ = 9/8*": [19, 22, 23, 26, 33, 42, 43, 53, 73, 105, 107, 112, 128, 142, 162, 184, 209, 215, 219, 234, 246], "ζ = 3/2": [35, 38, 47, 48, 52, 55, 56, 65, 105, 107, 113, 115, 123, 130, 166, 182, 182, 199, 201, 218, 239]}, "(ζ, ζ, 0)": {"ζ = 0": [0, 0, 0, 22, 22, 32, 41, 41, 76, 103, 103, 105, 105, 131, 191, 191, 205, 217, 217, 240, 242], "ζ = 1/6*": [24, 34, 43, 44, 46, 50, 60, 72, 85, 111, 115, 117, 127, 134, 138, 185, 193, 208, 211, 229, 238], "ζ = 1/4": [31, 44, 47, 52, 54, 57, 65, 81, 95, 104, 114, 119, 122, 125, 162, 174, 187, 200, 201, 225, 229], "ζ = 1/3*": [37, 37, 54, 55, 55, 56, 85, 86, 95, 113, 114, 115, 123, 123, 139, 163, 196, 196, 212, 222, 222], "ζ = 1/2": [35, 38, 47, 48, 52, 55, 56, 65, 105, 107, 113, 115, 123, 130, 166, 182, 182, 199, 201, 218, 239]}, "(0, 0, ζ)": {"ζ = 0": [0, 0, 0, 22, 22, 32, 41, 41, 76, 103, 103, 105, 105, 131, 191, 191, 205, 217, 217, 240, 242], "ζ = 3/8*": [5, 5, 6, 22, 22, 31, 41, 41, 76, 103, 103, 106, 106, 130, 191, 191, 206, 217, 217, 240, 243], "ζ = 3/4*": [10, 10, 12, 21, 21, 30, 41, 41, 76, 103, 103, 107, 107, 129, 191, 191, 211, 217, 217, 239, 244], "ζ = 9/8*": [14, 14, 18, 20, 20, 27, 41, 41, 76, 103, 103, 109, 109, 128, 191, 191, 215, 217, 217, 239, 245], "ζ = 3/2": [16, 16, 18, 18, 22, 23, 41, 41, 76, 103, 103, 110, 110, 128, 191, 191, 217, 217, 217, 238, 245]}}, "density_of_states": {"bin_width_cm-1": 20, "percent_of_modes": [1, 11, 20, 5, 5, 13, 11, 4, 4, 8, 10, 7, 1]}, "mean_frequency_cm-1": 117, "mean_frequency_by_element_cm-1": {"Bi": 74, "S": 175}, "debye_temperature_of_the_mean_frequency_K": 225, "widest_gap_cm-1": 0, "zero_point_energy_meV_per_atom": 21.8, "vibrational_free_energy_meV_per_atom": {"50 K": 20, "100 K": 12, "200 K": -17, "298 K": -58, "600 K": -228, "1000 K": -512}, "vibrational_entropy_J_per_K_mol_atoms": {"50 K": 9.3, "100 K": 20.3, "200 K": 35.2, "298 K": 44.6, "600 K": 61.8, "1000 K": 74.4}, "isochoric_heat_capacity_J_per_K_mol_atoms": {"50 K": 12.2, "100 K": 19.2, "200 K": 23.1, "298 K": 24.1, "600 K": 24.7, "1000 K": 24.9}, "isochoric_specific_heat_at_298_K_J_per_g_K": 0.181, "mean_on_site_force_constant_N_per_m": {"Bi": 89, "S": 63}, "rms_displacement_along_one_axis_at_298_K_Å": {"Bi": 0.127, "S": 0.122}, "rms_displacement_along_one_axis_at_0_K_Å": {"Bi": 0.039, "S": 0.059}, "rms_displacement_by_axis_at_298_K_Å": {"Bi": {"c": 0.141, "perpendicular to c": 0.119}, "S": {"c": 0.121, "perpendicular to c": 0.123}}}, "ground_state": {"method": "r²SCAN+rVV10", "program": "dft", "energy_above_hull_meV_per_atom": 42, "magnetic_order": "none"}, "notes_on_the_results": {"notes": ["The zone's boundary is listed only where a wave doubles the cell. The softest mode there has 88% of its kinetic energy on Bi and 12% on S, and moves the atoms mostly perpendicular to c. Bi moves furthest.", "The spectrum has no gap wider than 6 cm⁻¹.", "It's calculated as a metal, without LO–TO splitting, so if the real crystal has a gap, the top of each band of modes may be too low.", "The remaining notes are on the crystal's structure and ground state.", "Learned potentials relaxed some other structures of this formula and put them higher, and DFT didn't calculate them, so one may still be lower.", "Spin–orbit coupling takes the ground state's density of states at the Fermi level from 0.12 to 0.09 per eV per atom."]}, "run_times": {"this_property": ["r²SCAN+rVV10 single point, 60 runs: from 4 s (7 atoms, 800 k-points) to 5.1 min (28 atoms, 200 k-points) on 16 vCPUs, summing to 1.9 h.", "phonopy, phonon spectrum and thermal properties from given force constants (7 atoms): 1 s on 4 vCPUs (AMD EPYC).", "phonopy, phonon density of states from given force constants (7 atoms): 1 s on 4 vCPUs (AMD EPYC).", "phonopy, phonon dispersion from given force constants (7 atoms): 1 s on 4 vCPUs (AMD EPYC).", "Together these used 31 vCPU-hours."]}}